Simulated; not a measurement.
{"material": "amorphous Ta₉₄Si₆ oxide", "family": "optical oxide films and glasses", "design": {"base": "Ta", "second": "Si", "second_percent": 6, "third": null, "third_percent": 0, "fourth": null, "fourth_percent": 0}, "nominal_atomic_percent": {"O": 71.18, "Si": 1.73, "Ta": 27.09}, "method": "The learned potential PET-MAD-S 1.6 cooled 6 melts of about 98 atoms (starting temperature 4300 to 4500 K) at 95 to 98 K/ps, with its pressure corrected to DFT's, to 45% of their starting temperature, and then to 300 K in a few ps. r²SCAN+rVV10 then relaxed each glass's atoms and volume at 0 K. Springs kept the hot anions from pairing. So fast a quench leaves more disorder than a real glass has, and the composition may really crystallise or unmix. VASP then calculated the cells in r²SCAN+rVV10 at one k-point, without spin. A cell counts as relaxed if no force is over 0.15 eV/Å. A learned potential proposes how the ions follow a strain or a field, and directions in which it slides are pinned. That can leave one cell's modulus a fifth too high. The moduli are Voigt's averages, an upper bound. Neighbours are counted within 1.32 times the cation's usual distance to its three nearest anions, and their means are over the cations. The mean bond length averages each kind of bond's median. The formation energy is from the elements' crystals and molecules, whose runs had their own cutoff and k-meshes, with no correction. The electrons' responses are plain r²SCAN's. The spectrum is of independent electrons on a finer mesh, with the empty bands raised by HSE06's shift. Tauc's line is fitted where α is 30,000 to 200,000 per cm, and no gap is given where it ends well below the cells' lowest transitions. The index is at 633 nm, from ε∞ in a finite field, with that spectrum's dispersion.", "check_against_measurements": {"summary": "Against measurements on dense films and bulk glasses of oxides and oxynitrides, this method's mean error, and its root-mean-square error in a change, were: density 1% low and 5% (45 cases); Young's modulus 18% low and 21% (29 cases); index 1% high and 3% (34 cases); dielectric constant κ 3% low and 37% (76 cases); Tauc gap 13% low and 23% (31 cases, and 1 with no value). Over amorphous materials of all sorts, they were 1% high and 2% for 50 bond lengths, and 1% high and 13% for 53 coordination numbers. No formation energy or thermal conductivity was compared.", "properties": {"density": {"bar": "met", "least_change_taken_as_resolved": "12%"}, "Young's modulus": {"bar": "missed, with an error in a change of 21% (23% among films), against a bar of 11% and 64% for predicting no change", "least_change_taken_as_resolved": "26%"}, "refractive index": {"bar": "missed, with an error in a change of 4.1% among films, against a bar of 3.5% and 19% for predicting no change", "least_change_taken_as_resolved": "7%"}, "dielectric constant κ": {"bar": "missed, with an error in a change of 37% (45% among films), against a bar of 15% and 90% for predicting no change", "least_change_taken_as_resolved": "57%"}, "Tauc gap": {"bar": "missed, with an error in a change of 23%, against a bar of 9% and 39% for predicting no change", "least_change_taken_as_resolved": "26%"}, "mean bond length": {"bar": "missed, with an error in a change of 2.7% among films, against a bar of 2% and 22% for predicting no change", "least_change_taken_as_resolved": "4%"}, "mean coordination number": {"bar": "missed, with an error in a change of 13% (15% among films), against a bar of 10% and 69% for predicting no change", "least_change_taken_as_resolved": "17%"}}}, "density_g_per_cm3": {"mean": 7.1, "standard_error": 0.071, "cells": 6}, "youngs_modulus_gpa": {"mean": 87.643, "standard_error": 2.745, "cells": 6}, "refractive_index": {"mean": 2.059, "standard_error": 0.011, "cells": 4}, "static_dielectric_constant": {"mean": 16.709, "standard_error": 0.497, "cells": 4}, "tauc_gap_ev": {"mean": 4.713, "standard_error": 0.063, "cells": 4}, "mean_coordination": {"mean": 5.476, "standard_error": 0.063, "cells": 6}, "mean_bond_length_angstrom": {"mean": 1.936, "standard_error": 0.006, "cells": 6}, "formation_energy_ev_per_atom": {"mean": -3.014, "standard_error": 0.005, "cells": 6}, "reuss_lower_bound_on_youngs_modulus_gpa": 76.249, "neighbours": {"O": {"Si": {"number": 0.095, "median_distance_angstrom": 1.619}, "Ta": {"number": 2.121, "median_distance_angstrom": 1.951}}, "Si": {"O": {"number": 4.0, "median_distance_angstrom": 1.619}}, "Ta": {"O": {"number": 5.569, "median_distance_angstrom": 1.951}}}, "spectrum": {"note": "Near and below the gap it includes the defect states that so fast a quench leaves.", "photon_energy_ev": [3.7, 4.2, 4.7, 5.2, 5.7, 6.2, 6.7, 7.2, 7.7], "epsilon_2": [0.0, 0.0, 0.04, 0.654, 2.63, 4.564, 5.421, 5.192, 4.777]}, "notes_on_the_results": {"remarks": ["HSE06's highest filled and lowest empty levels at Γ, which may be a defect's, lie 4.61, 4.49, 4.74, 4.79 eV apart in the cells. It puts the six levels on each side of the gap 1.05 eV further apart, on average, than r²SCAN does.", "Tauc's line is fitted to the cells' mean r²SCAN spectrum of independent electrons, raised by that much, where α is 30,000 to 200,000 cm⁻¹. α first reaches 10,000 cm⁻¹ at 4.85 eV and 100,000 cm⁻¹ at 5.35 eV.", "The cells' own indices are 2.041, 2.092, 2.050, 2.052, and those cells' mean density is 7.119 g/cm³."]}, "run_times": ["melt and quench on the learned potential PET-MAD-S 1.6 (with VASP's single points, to correct its pressure), 6 runs (97 to 101 atoms): 3,258 to 7,306 s each on 4 vCPUs (AMD EPYC, Intel Xeon).", "r²SCAN+rVV10 relaxation in VASP, 6 runs (97 to 101 atoms): 617 to 2,786 s each on 16 vCPUs (AMD EPYC).", "r²SCAN response to a field in VASP, 4 runs (97 to 101 atoms): 1,074 to 2,690 s each on 16 vCPUs (AMD EPYC, Intel Xeon).", "r²SCAN+rVV10 force constants in VASP, 4 runs (97 to 101 atoms): 680 to 1,080 s each on 16 vCPUs (AMD EPYC).", "r²SCAN+rVV10 elastic constants in VASP, 6 runs (97 to 101 atoms): 853 to 3,107 s each on 16 vCPUs (AMD EPYC, Intel Xeon).", "HSE06 levels in VASP, 4 runs (97 to 101 atoms): 245 to 391 s each on 16 vCPUs (AMD EPYC).", "r²SCAN optical spectrum in VASP, 4 runs (97 to 101 atoms): 595 to 888 s each on 16 vCPUs (AMD EPYC, Intel Xeon)."]}